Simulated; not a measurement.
{"formula": "KPu4Br8", "space_group": "R-3m", "property": "magnetic ground state among collinear orders", "method": {"name": "r²SCAN+rVV10", "program": "dft", "known_error": "On compounds of Ce, Yb and the actinides in our tests, it told rightly whether a magnet has a net moment or is an antiferromagnet in 29 of 41, and gave moments to 30 of 43 that have no magnetic order."}, "notes": ["The moments are spins alone, and a site's is that within a sphere whose radius is about 0.4 of its atom's shortest bond.", "A label such as Pu1 counts that element's sites, in the structure's order.", "The values with spin–orbit coupling rest on a further run, with no atom moved and the spins started along c. All the others leave it out. A small change in an actinide's spin doesn't show that the coupling matters little.", "A partly filled 5f shell has several states in r²SCAN, and a calculation can end in one that is up to 0.1 eV per atom above the lowest, with another gap and another ranking of the magnetic orders. In our tests, r²SCAN put plutonium's dihalides, Pu₂Cl₅ and Pu₂Br₅ 50 to 150 meV per atom below mixtures of the metal and the trihalide. That is doubtful, since a study of the phase diagram of Pu and PuCl₃ found no lower chloride (Los Alamos report LADC-5728).", "The moments on plutonium are the spins alone, without the orbital moment, which opposes the spin and is usually as large or larger. The real moments on plutonium, and their order, may be quite different, or they may vanish. With five 5f electrons plutonium's real moment is about 1 μB at most, and with six it is zero, so a larger spin here doesn't mean a larger real moment.", "r²SCAN puts the filled 5f levels of plutonium too high and the empty ones too low, so the real gap may be much wider than r²SCAN's, as it was by 1.5 to 2 eV in our tests of three dioxides.", "The ground state's two gaps alone don't show whether spin–orbit coupling has inverted the bands."], "caution": "Some of these results are doubtful; see the notes after them.", "values": {"magnetic_order": "antiferromagnetic", "kind_of_order_is_decided_in_this_method": false, "net_moment_μB_per_formula_unit": 0.0, "site_moments_μB": {"Pu1": [5.35, -5.35], "Pu2": [5.32, -5.32]}, "with_spin_orbit": {"sizes_of_spin_moments_μB": {"Pu": 5.15}}, "without_it_on_the_same_k_points": {"sizes_of_spin_moments_μB": {"Pu": 5.33}}}, "structure": {"cell": {"a": 7.609, "c": 26.054}, "sites": [["K", "3a", 0, 0, 0], ["Pu", "3b", 0, 0, 0.5], ["Pu", "9d", 0.5, 0, 0.5], ["Br", "6c", 0, 0, 0.2441], ["Br", "18h", 0.1649, 0.8351, 0.5783]], "relaxed_in": "r²SCAN+rVV10", "starting_structure": "a calculated one from the Alexandria database"}, "ground_state": {"method": "r²SCAN+rVV10", "program": "dft", "energy_above_hull_meV_per_atom": 26}, "notes_on_the_results": {"notes": ["By their coarse meshes of k-points, the list's energies can be several meV off.", "The magnetic order is undecided, since the lowest states are too close to rank with confidence. One of them has a net moment of 25.0 μB per formula unit, and the values are for another. Spins are parallel out to 7.61 Å, and opposed in all of the Pu1–Pu2 pairs at 8.96 Å and in all of the Pu2–Pu2 pairs at 8.96 Å. The spins form alternating (001) layers, 8.7 Å apart.", "This is the lowest state found from ten collinear starts. The list's distances and energies, per Pu, are from rougher runs with fewer k-points, on the structure relaxed from parallel spins. With the full k-points, and relaxed only where that promised a gain, this state lies 0.4 meV per Pu below parallel spins. Relaxing this order promised next to no gain, so its structure is the one to which the parallel start relaxed. The list leaves out further states, from +144 up."]}}